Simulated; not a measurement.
{"material": "amorphous Al₅₁Si₃₉K₁₀ oxide", "nominal_atomic_percent": {"Al": 19.65, "K": 3.85, "O": 61.46, "Si": 15.03}, "how_its_cells_were_made": "The learned potential PET-MAD-S 1.6 cooled 6 melts of about 102 atoms (starting temperature 3800 to 4300 K) at 84 to 94 K/ps, with its pressure corrected to DFT's, to 45% of their starting temperature, and then to 300 K in a few ps. VASP, in r²SCAN+rVV10 without spin, then relaxed each glass's atoms and volume at 0 K. Springs kept the hot anions from pairing. So fast a quench leaves more disorder than a real glass has, and the composition may really crystallise or unmix.", "cell": "Number 5 of 6. One cell's values scatter about the glass's.", "atoms_in_the_cell": {"Al": 20, "K": 4, "O": 62, "Si": 15}, "structure": {"method": "A learned potential's quench, last relaxed in r²SCAN+rVV10 by our DFT code.", "cubic_cell_side_angstrom": 11.017, "positions_angstrom": {"Al": [[0.12, 7.77, 0.27], [7.44, 4.89, 3.29], [8.37, 6.08, 0.5], [6.98, 9.09, 0.76], [10.96, 5.4, 5.86], [0.38, 0.8, 8.83], [0.45, 5.24, 10.88], [7.34, 0.97, 10.89], [5.77, 0.35, 8.02], [9.51, 9.2, 6.92], [5.45, 3.48, 7.55], [3.62, 2.23, 6.01], [4.63, 1.7, 3.49], [6.93, 9.69, 5.39], [4.88, 9.02, 2.37], [9.05, 0.82, 5.36], [10.96, 6.65, 2.79], [1.43, 4.48, 3.02], [8.7, 1.23, 8.03], [2.43, 7.21, 9.11]], "K": [[6.63, 7.3, 8.69], [1.03, 10.65, 1.49], [4.31, 5.16, 0.42], [9.72, 2.84, 1.88]], "O": [[3.53, 8.22, 9.98], [7.18, 0.96, 8.95], [3.64, 2.29, 10.55], [1.12, 2.81, 3.3], [1.58, 0.26, 3.94], [5.69, 0.8, 0.39], [1.88, 2.14, 5.77], [7.7, 2.69, 11.01], [9.59, 6.48, 5.93], [3.17, 5.69, 8.67], [4.93, 1.78, 7.24], [1.1, 1.51, 10.24], [0.66, 7.96, 1.9], [10.48, 9.27, 10.73], [9.51, 7.4, 3.44], [5.21, 7.36, 2.72], [2.16, 3.19, 8.56], [6.45, 10.5, 6.74], [10.43, 1.49, 4.64], [8.31, 8.58, 5.67], [3.98, 0.72, 4.86], [8.37, 5.1, 1.91], [7.86, 10.12, 10.65], [8.21, 2.05, 6.32], [6.59, 9.79, 2.44], [10.53, 2.08, 7.94], [1.76, 4.02, 0.02], [4.76, 5.9, 4.87], [9.2, 10.93, 6.83], [0.03, 9.0, 6.22], [3.12, 4.88, 3.0], [1.27, 6.79, 10.35], [10.72, 4.48, 9.39], [4.34, 3.13, 4.52], [5.19, 9.1, 0.58], [3.84, 3.95, 6.86], [6.28, 1.37, 3.29], [0.43, 5.2, 1.77], [3.32, 10.74, 0.1], [6.8, 4.22, 6.65], [7.5, 7.55, 0.51], [7.27, 6.5, 4.33], [8.5, 3.17, 8.66], [9.72, 0.28, 9.36], [10.03, 6.42, 0.13], [0.53, 5.56, 4.2], [1.23, 10.65, 7.92], [8.33, 3.95, 4.47], [9.7, 4.17, 6.71], [5.72, 8.53, 4.95], [7.99, 10.84, 4.3], [1.89, 8.06, 7.74], [3.59, 9.75, 3.22], [1.29, 5.02, 6.86], [3.73, 1.53, 2.04], [8.22, 0.65, 1.6], [5.77, 4.52, 2.93], [5.89, 3.67, 9.2], [4.97, 10.25, 9.09], [2.58, 9.68, 5.79], [8.99, 8.82, 8.55], [7.69, 5.24, 10.14]], "Si": [[2.13, 2.77, 10.13], [1.0, 1.71, 4.48], [4.45, 4.64, 3.85], [9.27, 9.78, 9.83], [8.75, 7.23, 4.81], [4.21, 9.6, 10.33], [4.14, 1.12, 0.53], [1.44, 9.36, 6.94], [8.17, 3.67, 6.03], [2.92, 10.52, 4.47], [7.29, 0.25, 2.82], [10.05, 3.6, 8.28], [7.38, 3.71, 9.82], [5.66, 7.1, 4.24], [2.56, 4.54, 7.73]]}}, "density": {"method": "The volume that VASP's r²SCAN+rVV10 gave after the learned potential's quench.", "known_error": "It was 4% from the measured density (root mean square) in 45 oxide glasses and dense films.", "g_per_cm3": 2.62}, "thermal_conductivity": {"method": "Calculated by the harmonic theory of Allen and Feldman, in r²SCAN+rVV10 without spin, by our plane-wave PAW DFT code. That relaxed the cell's atoms again at its volume, to 0.003 eV/Å, and found its force constants by perturbation theory, at 500 eV and Γ. They were interpolated to 4×4×4 wavevectors, with the long-ranged forces of the Born charges. A mode's diffusivity sums its couplings to the others by the heat flux, and we gave that sum's delta function a Gaussian's standard deviation of 1.4 meV, which is four spacings of the lower half of the modes. The modes have Bose–Einstein statistics, and the structure is frozen at every temperature. Anharmonicity, the long free paths of sound waves, any electrons' heat and a film's interfaces are left out.", "known_error": "It usually reads low, and it failed its check on films. For about 55 bulk oxide glasses at room temperature, it gave a median 0.8 of the measured value, and 0.65 to 1.1 for eight in ten. About a quarter of those were measured as diffusivities, which we multiplied by our own heat capacities. For 19 oxide and nitride films the median was 0.8 too, but that range was 0.5 to 1.6, and it predicted the changes between one laboratory's films no better than assuming none. In–Zn and In–Ga–Zn oxides read 0.45 to 0.75, and no oxide of Hf or Zr could be checked. Other temperatures are nearly unchecked, and the cold values can be much lower still, as Si₃N₄'s was at 100 K.", "at_300_k_w_per_m_k": 0.998, "along_x_y_and_z_at_300_k_w_per_m_k": [1.01, 1.02, 0.971], "by_temperature_w_per_m_k": {"100 K": 0.465, "150 K": 0.67, "200 K": 0.816, "250 K": 0.921, "300 K": 0.998, "400 K": 1.1, "500 K": 1.16, "600 K": 1.2}}, "dielectric_response": {"method": "Perturbation theory in r²SCAN+rVV10 by our DFT code, on a shifted 2×2×2 mesh, with the ions' part from the harmonic modes at Γ. One soft mode can dominate that part in a cell.", "known_error": "These weren't themselves checked against measurements. In 356 oxide cells both constants were a median 2% above those of a method in VASP, whose static constant erred by about 25% against measured oxides. That one was 1.6 to 1.8 times too high for five of nine films with much La or Zr, and only 0.4 to 0.6 of the four highest measured constants, those of Nb₂O₅, SrTa₂O₆, LaLuO₃ and a bismuth borate.", "electronic_dielectric_constant": 2.43, "static_dielectric_constant": 6.29, "mean_born_charges_e": {"Al": 2.68, "K": 1.22, "O": -1.69, "Si": 3.1}}, "run_times": ["r²SCAN+rVV10 relaxation, perturbation theory with a field and Allen–Feldman sums in our DFT code (101 atoms): 459 s on 16 vCPUs (AMD EPYC)."]}